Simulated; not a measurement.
{"formula": "SrGa4O7", "space_group": "Pmn2_1", "property": "refractive index and optical absorption", "method": {"name": "r²SCAN by independent particles, moved to HSE06's gap, without excitons, local fields, phonons or spin–orbit coupling", "program": "dft", "known_error": "In our tests on 54 crystals with direct gaps over 1.2 eV, it missed the refractive index measured below the gap by 3% on average, while Abbe numbers were about a quarter too high, and absorption near the edge was often only half the measured."}, "notes": ["The remaining notes are on the crystal's structure and ground state.", "The gap in r²SCAN is typically 20 to 30% too narrow, by our tests."], "values": {"refractive_index_at_long_wavelengths": 1.73, "electronic_permittivity": 3.01, "refractive_index_at_589_nm": 1.76, "refractive_index_at_589_nm_by_polarisation": {"along a": 1.77, "along b": 1.75, "along c": 1.76}, "birefringence_at_long_wavelengths": 0.022, "birefringence_at_589_nm": 0.022, "abbe_number": 39, "onset_of_direct_absorption_at_1_per_μm_eV": 4.54, "onset_above_band_gap_eV": 0.08, "onset_of_direct_absorption_at_10_per_μm_eV": 5.23, "direct_absorption_at_589_nm_per_μm": 0, "efficiency_of_an_ideal_solar_cell_0.5_μm_thick_by_direct_absorption_percent": 0.0}, "structure": {"cell": {"a": 13.11, "b": 5.213, "c": 4.961}, "sites": [["Sr", "2a", 0, 0.1319, 0], ["Ga", "4b", 0.1172, 0.6696, 0.4585], ["Ga", "4b", 0.2486, 0.1816, 0.4442], ["O", "2a", 0, 0.8133, 0.3396], ["O", "4b", 0.1253, 0.7394, 0.8201], ["O", "4b", 0.1277, 0.3323, 0.3628], ["O", "4b", 0.2316, 0.8429, 0.317]], "relaxed_in": "r²SCAN", "starting_structure": "a calculated one from the Alexandria database"}, "ground_state": {"method": "r²SCAN", "program": "dft", "energy_above_hull_meV_per_atom": 67, "magnetic_order": "none"}, "notes_on_the_results": {"notes": ["Every transition is moved up by 1.10 eV, which makes the least direct gap 4.45 eV, as in HSE06. That is also its band gap.", "The transition across r²SCAN's least direct gap, at Γ, is allowed: its Kane energy 2|p|²/m is 1.45 eV, as a mean over polarisations (0.00 along a, 0.23 along b and 4.1 along c). That is summed over the 2 transitions within about 0.03 eV of the lowest.", "Some polarisation reaches 1 per μm at 4.47 eV, and at 4.71 eV all of them do, a spread of 0.24 eV. By axis, it is first reached at 4.71 eV along a, 4.68 eV along b and 4.47 eV along c.", "The onsets share the error of HSE06's gap. In our tests on crystals other than halides to which it gave 4 to 6 eV, HSE06 missed 14 measured band gaps by 0.4 eV on average, nearly always too narrow, and 28 edges of absorption by as much, either way.", "The remaining notes are on the crystal's structure and ground state.", "Another structure of this formula, a measured one (COD 2002229) in space group C2/c, lies 63 meV per atom below the crystal."]}, "run_times": {"this_property": ["HSE06 single point with band energies (24 atoms, 18 k-points, bands at 7 k-points): 41 s on 16 vCPUs (AMD EPYC).", "r²SCAN single point with independent-particle optics, 2 runs (24 atoms, 60 k-points): 37 s (1 k-point for the optics, 48 empty bands) and 8.2 min (83 empty bands) on 4 vCPUs (AMD EPYC).", "Together these used 46 vCPU-minutes."]}}